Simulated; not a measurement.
{"formula": "SrRhPt", "space_group": "Imma", "property": "electric field gradients and quadrupole couplings", "method": {"name": "r²SCAN", "program": "dft", "known_error": "These runs use's own PAW data, which differ from the ground state's."}, "notes": ["The gradients are for atoms at rest. Vzz is the tensor's principal value of largest size. A coupling is the size of eQVzz/h, for the isotope's tabulated quadrupole moment Q (Stone, IAEA, INDC(NDS)-0833, 2021).", "Spin–orbit coupling is left out, which can move the gradients at and beside Pt. In our tests it moved some heavy elements' by next to nothing, and Bi's in Bi₂Se₃ by over half.", "We haven't compared a gradient at Pt with measurement, so the known error doesn't cover it."], "caution": "Some of these results are doubtful; see the notes after them.", "values": {"sites": {"Sr": {"Vzz_1e21_V_per_m2": -0.24, "asymmetry": 0.56, "isotope": "87Sr", "quadrupole_coupling_size_MHz": 1.74, "highest_NQR_line_MHz": 0.282}, "Rh": {"Vzz_1e21_V_per_m2": -4.76, "asymmetry": 0.24}, "Pt": {"Vzz_1e21_V_per_m2": -24.7, "asymmetry": 0.1, "Vzz_axis": "at 33° to its shortest bond (to Pt)"}}}, "structure": {"cell": {"a": 5.46, "b": 5.47, "c": 7.77}, "sites": [["Sr", "4e", 0, 0.25, 0.6241], ["Rh", "4c", 0.25, 0.25, 0.25], ["Pt", "4a", 0, 0, 0]], "relaxed_in": "r²SCAN", "starting_structure": "a calculated one from the Alexandria database"}, "ground_state": {"method": "r²SCAN", "program": "dft", "energy_above_hull_meV_per_atom": 0, "magnetic_order": "none"}, "notes_on_the_results": {"notes": ["Among the atoms of Pt, Vzz lies along 2 different directions.", "By Löwdin's projections in the DFT code, Pt's d orbitals hold 8.97 electrons, and dxy + dx²−y² − (dxz + dyz)/2 − dz² is +0.20, with z along the axis of Vzz. These counts move charge from anions to cations, so they compare only between sites with like neighbours, and to about 0.03 electron. A positive imbalance makes Vzz more positive, but uneven p orbitals, which aren't counted, often outweigh it.", "The gradient at Pt is what is left of large parts that cancel.", "At Sr and Rh, a coarser mesh of k-points may change the gradient by up to a quarter, or by 0.04 × 10²¹ V/m² where it is small."]}, "run_times": {"this_property": ["r²SCAN single point with electric field gradients (6 atoms, 15×15×15 k-mesh): 2.2 min on 4 vCPUs (Intel Xeon).", "r²SCAN single point with electric field gradients on a coarser k-mesh as a check (6 atoms, 1,536 k-points): 26 s on 4 vCPUs (Intel Xeon).", "r²SCAN single point (6 atoms, 9×9×9 k-mesh): 26 s on 4 vCPUs (AMD EPYC).", "Together these used 12 vCPU-minutes."]}}